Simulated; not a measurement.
{"formula": "Hg2Nb2O7", "space_group": "Fd-3m", "property": "refractive index and optical absorption", "method": {"name": "r²SCAN by independent particles, moved to HSE06's gap, without excitons, local fields, phonons or spin–orbit coupling", "program": "dft", "known_error": "In our tests on 54 crystals with direct gaps over 1.2 eV, it missed the refractive index measured below the gap by 3% on average, while Abbe numbers were about a quarter too high, and absorption near the edge was often only half the measured."}, "notes": ["The onsets share the error of HSE06's gap. In our tests on 25 oxides of early transition metals to which it gave 2 to 4 eV, HSE06 missed the measured gap, mostly an edge of absorption, by 0.4 eV on average, and was usually too wide."], "caution": "Some of these results are doubtful; see the notes after them.", "structure": {"origin_choice": 2, "cell": {"a": 10.483}, "sites": [["Hg", "16c", 0, 0, 0], ["Nb", "16d", 0.5, 0.5, 0.5], ["O", "8a", 0.125, 0.125, 0.125], ["O", "48f", 0.4351, 0.125, 0.125]], "relaxed_in": "r²SCAN", "starting_structure": "a calculated one from the Materials Project"}, "values": {"refractive_index_at_long_wavelengths": 2.44, "electronic_permittivity": 5.93, "refractive_index_at_589_nm": 2.58, "abbe_number": null, "onset_of_direct_absorption_at_1_per_μm_eV": 2.69, "onset_above_band_gap_eV": 0.63, "onset_of_direct_absorption_at_10_per_μm_eV": 3.77, "direct_absorption_at_589_nm_per_μm": 0, "efficiency_of_an_ideal_solar_cell_0.5_μm_thick_by_direct_absorption_percent": 6.4}, "ground_state": {"method": "r²SCAN", "program": "dft", "energy_above_hull_meV_per_atom": 0, "magnetic_order": "none"}, "notes_on_the_results": {"notes": ["Every transition is moved up by 1.09 eV, which makes the least direct gap 2.63 eV, as in HSE06. The band gap in HSE06 is 2.05 eV, and without phonons nothing is absorbed between the two.", "The transition across r²SCAN's least direct gap, at Γ, is allowed: its Kane energy 2|p|²/m is 1.90 eV, as a mean over polarisations. That is summed over the 3 transitions within about 0.03 eV of the lowest.", "Up to 10 eV, the mean ε₂, smoothed, has peaks of 4.1 at 4.4 eV and 13 at 5.4 eV.", "The index rises by 0.1442 from 656 to 486 nm, for an Abbe number of 10.9, which doesn't count, since the crystal absorbs at or near those wavelengths.", "Sunlight (AM1.5G) offers 13.4 mA/cm² above the band gap of 2.05 eV, of which a film 500 nm thick on a mirror, with no reflection at its front, absorbs 4.0 by direct transitions. With only the radiative loss of a perfect absorber with that gap, a film's efficiency would be 6.4%. With so indirect a gap a real film also absorbs with a phonon's help, as silicon does, and could be far more efficient.", "Spin–orbit coupling, which is left out, narrows the band gap by 0.08 eV, but hardly changes the least direct one.", "The remaining notes are on the crystal's structure and ground state.", "At its size, the gap in r²SCAN is typically 20 to 40% too narrow, by our tests, and can be under half the real one."]}, "run_times": {"this_property": ["HSE06 single point with band energies (22 atoms, 4×4×4 k-mesh, bands at 1 k-point): 43 s on 16 vCPUs (AMD EPYC).", "r²SCAN single point with independent-particle optics, 2 runs (22 atoms, 4×4×4 k-mesh): 16 s (1 k-point for the optics, 51 empty bands) and 3.0 min (84 empty bands) on 4 vCPUs (AMD EPYC).", "Together these used 24 vCPU-minutes."]}}